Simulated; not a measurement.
{"formula": "BaCuNiF7", "space_group": "C2", "property": "band gap and magnetic moments under pressure", "method": {"name": "r²SCAN+U (U = 2.4 eV on Ni), from cells of slightly less and more volume with the shape and atoms relaxed, at 0 K", "program": "dft", "known_error": "In our tests of r²SCAN on nine mostly stiff crystals without moments, the gap's dE/d ln V was on average 1.0 eV from the measured one and its dE/dP 7 meV per GPa, though a soft crystal's error per GPa can be many times that, and those tests say nothing of a magnet's slopes."}, "notes": ["The remaining notes are on the crystal's structure and ground state.", "r²SCAN+U can choose the wrong magnetic order, or give one to a crystal that really has none."], "caution": "The crystal's structure or ground state is in some doubt; see the notes after the results.", "structure": {"cell": {"a": 10.702, "b": 9.785, "c": 5.472, "beta": 117.38}, "sites": [["Ba", "2a", 0, 0, 0], ["Ba", "2b", 0, 0.3637, 0.5], ["Cu", "4c", 0.1863, 0.5707, 0.1291], ["Ni", "4c", 0.1894, 0.7933, 0.6322], ["F", "2a", 0, 0.4929, 0], ["F", "2b", 0, 0.8766, 0.5], ["F", "4c", 0.1243, 0.2244, 0.2594], ["F", "4c", 0.1261, 0.6337, 0.7671], ["F", "4c", 0.1312, 0.7286, 0.2496], ["F", "4c", 0.1352, 0.1375, 0.7649], ["F", "4c", 0.2443, 0.4722, 0.469], ["F", "4c", 0.2429, 0.4056, 0.0137]], "relaxed_in": "r²SCAN+U (U = 2.4 eV on Ni)", "starting_structure": "a guess, made by putting other elements into another crystal's structure, and relaxing or resizing it with learned potentials"}, "values": {"gap_slope_with_pressure_meV_per_GPa": -19.6, "gap_slope_with_log_volume_eV": 1.36, "least_direct_gap_slope_with_log_volume_eV": 1.38, "log_moment_slope_with_log_volume": 0.03, "hydrostatic_bulk_modulus_GPa": 69.5}, "ground_state": {"method": "r²SCAN+U", "program": "dft", "energy_above_hull_meV_per_atom": 0, "band_gap_eV": 0.87, "magnetic_order": "antiferromagnetic"}, "notes_on_the_results": {"notes": ["With 2% less and more volume (steps of 0.02 in ln V), and the shape and atoms relaxed, in the same magnetic order, the pressure changes by +1.47 and −1.30 GPa, which is a bulk modulus of 69.5 GPa. Each 1% of volume changes a by 0.25%, b by 0.34% and c by 0.39%, and the angles too.", "The r²SCAN+U gap changes by −26 meV when squeezed and by +29 meV when stretched, so dE/d ln V is 1.36 eV and dE/dP is −19.6 meV per GPa.", "The least direct gap changes by −26 meV when squeezed and by +29 meV when stretched, so its dE/d ln V is 1.38 eV and its dE/dP is −19.9 meV per GPa.", "The integral of the spin density's size, which is 0.38 μB per atom, changes by −0.06% when squeezed and by +0.05% when stretched, so d ln m/d ln V is 0.03.", "The remaining notes are on the crystal's structure and ground state.", "The crystal has moments on Cu, which has no U, and in our tests on such compounds the gap in r²SCAN+U was typically a third of HSE06's."]}, "run_times": {"this_property": ["r²SCAN+U relaxation in a fixed cell, 7 runs (40 atoms, 84 k-points, spin-polarised): from 2.2 min (2 steps) to 4.4 min (4 steps) on 16 vCPUs (AMD EPYC), summing to 21 min.", "r²SCAN+U single point with band energies, 3 runs (40 atoms, 84 k-points, bands at 73 k-points, spin-polarised): 2.7 to 4.1 min each on 16 vCPUs (AMD EPYC), summing to 9.7 min.", "Together these used 8.1 vCPU-hours."]}}